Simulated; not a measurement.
{"formula": "Li2CdSiO4", "space_group": "Pnma", "property": "band gap under pressure", "method": {"name": "r²SCAN, from cells of slightly less and more volume with the shape and atoms relaxed, at 0 K", "program": "dft", "known_error": "In our tests of r²SCAN on nine mostly stiff crystals without moments, the gap's dE/d ln V was on average 1.0 eV from the measured one and its dE/dP 7 meV per GPa, though a soft crystal's error per GPa can be many times that."}, "notes": ["The remaining notes are on the crystal's structure and ground state.", "The gap in r²SCAN is typically 20 to 30% too narrow, by our tests."], "structure": {"cell": {"a": 10.64, "b": 6.498, "c": 5.102}, "sites": [["Li", "8d", 0.0881, 0.0001, 0.1718], ["Cd", "4c", 0.1607, 0.25, 0.6719], ["Si", "4c", 0.3423, 0.25, 0.1659], ["O", "4c", 0.1913, 0.25, 0.2403], ["O", "4c", 0.3553, 0.25, 0.8462], ["O", "8d", 0.0895, 0.5472, 0.7909]], "relaxed_in": "r²SCAN", "starting_structure": "a calculated one from the Materials Project"}, "values": {"gap_slope_with_pressure_meV_per_GPa": 25.7, "gap_slope_with_log_volume_eV": -2.12, "least_direct_gap_slope_with_log_volume_eV": -3.65, "hydrostatic_bulk_modulus_GPa": 82.4}, "ground_state": {"method": "r²SCAN", "program": "dft", "energy_above_hull_meV_per_atom": 0, "band_gap_eV": 3.51, "magnetic_order": "none"}, "notes_on_the_results": {"notes": ["With 2% less and more volume (steps of 0.02 in ln V), and the shape and atoms relaxed, the pressure changes by +1.71 and −1.59 GPa, which is a bulk modulus of 82.4 GPa. Each 1% of volume changes a by 0.61%, b by 0.02% and c by 0.38%.", "The r²SCAN gap changes by +43 meV when squeezed and by −42 meV when stretched, so dE/d ln V is −2.12 eV and dE/dP is 25.7 meV per GPa.", "The least direct gap changes by +73 meV when squeezed and by −73 meV when stretched, so its dE/d ln V is −3.65 eV and its dE/dP is 44.3 meV per GPa."]}, "run_times": {"this_property": ["r²SCAN relaxation in a fixed cell, 6 runs (32 atoms, 108 k-points): from 12 s (1 step) to 23 s (5 steps) on 16 vCPUs (AMD EPYC), summing to 1.8 min.", "r²SCAN single point with band energies, 3 runs (32 atoms, 36 k-points, bands at 30 k-points): 7 to 11 s each on 16 vCPUs, summing to 28 s.", "Together these used 36 vCPU-minutes."]}}